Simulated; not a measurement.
{"formula": "KLaO2", "space_group": "R-3m", "property": "refractive index and optical absorption", "method": {"name": "r²SCAN by independent particles, moved to HSE06's gap, without excitons, local fields, phonons or spin–orbit coupling", "program": "dft", "known_error": "In our tests on 54 crystals with direct gaps over 1.2 eV, it missed the refractive index measured below the gap by 3% on average, while Abbe numbers were about a quarter too high, and absorption near the edge was often only half the measured."}, "notes": ["r²SCAN misplaces the f levels of La, so the transitions from or to them are unreliable.", "Coordinates of k are in the reciprocal axes of the conventional cell.", "The remaining notes are on the crystal's structure and ground state.", "The gap in r²SCAN is typically 20 to 30% too narrow, by our tests."], "caution": "Some of these results are doubtful; see the notes after them.", "structure": {"cell": {"a": 3.717, "c": 18.651}, "sites": [["K", "3a", 0, 0, 0], ["La", "3b", 0, 0, 0.5], ["O", "6c", 0, 0, 0.2311]], "relaxed_in": "r²SCAN", "starting_structure": "a measured one from the Crystallography Open Database"}, "values": {"refractive_index_at_long_wavelengths": 1.84, "electronic_permittivity": 3.37, "refractive_index_at_589_nm": 1.87, "refractive_index_at_589_nm_by_polarisation": {"across c": 1.9, "along c": 1.8}, "birefringence_at_long_wavelengths": 0.092, "birefringence_at_589_nm": 0.1, "abbe_number": 37, "onset_of_direct_absorption_at_1_per_μm_eV": 5.25, "onset_above_band_gap_eV": 0.02, "onset_of_direct_absorption_at_10_per_μm_eV": 5.64, "direct_absorption_at_589_nm_per_μm": 0, "efficiency_of_an_ideal_solar_cell_0.5_μm_thick_by_direct_absorption_percent": 0.0}, "ground_state": {"method": "r²SCAN", "program": "dft", "energy_above_hull_meV_per_atom": 0, "magnetic_order": "none"}, "notes_on_the_results": {"notes": ["Every transition is moved up by 0.99 eV, which makes the least direct gap 5.23 eV, as in HSE06. That is also its band gap.", "The transition across r²SCAN's least direct gap, at the zone-boundary point k = (0, 0.5, 1), is weak: its Kane energy 2|p|²/m is 0.65 eV, as a mean over polarisations (0.97 across c and 0.01 along c). That is summed over the 2 transitions within about 0.03 eV of the lowest. No transition at that point up to 3.0 eV higher has a mean Kane energy of 1 eV.", "Some polarisation reaches 1 per μm at 5.24 eV, and at 5.48 eV all of them do, a spread of 0.24 eV. By axis, it is first reached at 5.24 eV across c and 5.48 eV along c.", "Up to 12 eV, the mean ε₂, smoothed, has peaks of 4.7 at 7.6 eV and 4.7 at 10.2 eV.", "Spin–orbit coupling, which is left out, narrows the band gap by 0.08 eV, and may move the onsets by as much.", "The onsets share the error of HSE06's gap. In our tests on crystals other than halides to which it gave 4 to 6 eV, HSE06 missed 14 measured band gaps by 0.4 eV on average, nearly always too narrow, and 28 edges of absorption by as much, either way."]}, "run_times": {"this_property": ["HSE06 single point with band energies (4 atoms, 64 k-points, bands at 3 k-points): 7 s on 16 vCPUs (AMD EPYC).", "r²SCAN single point with independent-particle optics, 2 runs (4 atoms, 256 k-points): 5 s (1 k-point for the optics, 21 empty bands) and 30 s (28 empty bands) on 4 vCPUs (AMD EPYC).", "Together these used 4.2 vCPU-minutes."]}}